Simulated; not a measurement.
{"formula": "WP3O9", "space_group": "Cc", "property": "lattice thermal conductivity", "of": {"temperature_K": 300}, "method": {"name": "the phonons' Boltzmann equation with three-phonon, four-phonon and isotope scattering but none by spins, and wave-like tunnelling between branches, on forces from r²SCAN+U", "program": "The DFT code, and phono3py 4.13, with our own scripts for the force constants, the four-phonon rates and the isotopes' scattering", "known_error": "In our test of r²SCAN near 300 K on 7 crystals with such strongly damped phonons, it was typically a factor of 1.4 from the measured value, and mostly too low. None of those was a metal or a magnet, or held hydrogen. Our first tests had four-phonon rates from the quartic constants alone. With this record's method, on r²SCAN's or r²SCAN+rVV10's forces from the DFT code, 68 crystals' conductivities near 300 K lay a median of 12% above their measured values, and missed them by a factor of 1.3 on average. Most of those have no molecular ion."}, "notes": ["The crystal is taken as perfectly ordered, and any mixing of its elements on one kind of site, as in a solid solution, would usually lower the conductivity, and greatly if their masses differ widely.", "The conductivity is a mean over directions, for the perfect lattice as it is at 0 K, whether or not that survives to this temperature.", "The force constants were fitted to the forces in 142 randomly displaced supercells, with Born charges found by perturbation theory with PBEsol+U, on the crystal as relaxed in that, with a U of 6.2 eV on W.", "The forces are those of the ferromagnetic state that was calculated, at 0 K. Heat that the spins carry is left out, and so is their scattering of phonons. That scattering would lower the lattice's part, above all where the spins are disordered. In our test at 300 K, MnF₂, MnO and MnTe, and NiO and Fe₂O₃ with a U, came out at 0.7 to 1.4 times their measured conductivities, but Cr₂O₃ at 3.4 times.", "The strongest bonds set the cubic forces' share, which says little of a loosely held atom.", "The carriers' medians are weighted by the heat that each mode carries, and that of the free path needn't be the product of the other two. These medians follow whichever modes still carry the heat, so more scattering can raise them.", "Branches are counted from the lowest at each wavevector.", "The phonons' mesh has 210 wavevectors, and a listed mode's share of the heat is that of all its equivalent wavevectors together. The modes nearest Γ also stand for the longer waves that the mesh misses, so their shares, and those of the lowest frequencies, depend on the mesh. The four-phonon rates are sampled at random, so the lifetime and share of a mode that is scattered mostly that way can be far off.", "Tunnelling between branches is in the conductivity, and is left out of the shares of the heat and of the medians.", "An element's sites are numbered in the order in which the structure lists them.", "The heat capacity and the diffusivity too are the vibrations' alone.", "Wavevectors q are in the reciprocal axes of the conventional cell.", "The values leave out spin–orbit coupling.", "The remaining notes are on the crystal's structure and ground state.", "The gap in r²SCAN+U may be too narrow, but a U on Mo or W can also open a gap in a crystal that is really a metal.", "The magnetic orders were compared without spin–orbit coupling, which is strong on W, and can change which is lowest.", "r²SCAN+U can choose the wrong magnetic order, or give one to a crystal that really has none."], "caution": "Some of these results are doubtful; see the notes after them.", "values": {"conductivity_W_per_m_K": 1.1, "conductivity_by_axis_W_per_m_K": {"a": 1.3, "b": 0.98, "c": 1.2}, "principal_conductivities_W_per_m_K": [0.98, 1.0, 1.3], "isotopically_pure_conductivity_W_per_m_K": 1.1, "conductivity_in_100_nm_grains_W_per_m_K": 1.0, "conductivity_by_axis_within_one_100_nm_grain_W_per_m_K": {"a": 1.1, "b": 0.9, "c": 1.1}, "frequency_below_which_heat_is_carried_in_100_nm_grains_cm-1": {"50%": 46, "90%": 414}, "percent_of_heat_by_the_lowest_three_branches_in_100_nm_grains": 58, "lattice_thermal_diffusivity_mm2_per_s": 0.57, "isochoric_heat_capacity_MJ_per_m3_K": 1.95, "heat_carriers": {"median_free_path_nm": null, "median_speed_km_per_s": 2.4, "median_lifetime_ps": null, "percent_of_heat_capacity_that_carries_half_the_heat": null}, "frequency_below_which_heat_is_carried_cm-1": {"50%": 42, "90%": 358}, "percent_of_heat_by_frequency_cm-1": {"0 to 100": 74, "100 to 200": 11, "200 to 300": 3, "300 to 400": 3, "400 to 500": 3, "500 to 600": 1, "over 600": 5}, "percent_of_heat_by_branch": {"1": 26, "2": 24, "3": 14, "4": 3, "5": 3, "6": 3, "7 to 78": 28}, "modes_that_carry_the_most_heat": [{"branch": 3, "at": "q = (1/3, 0, −1/5)", "equivalent_wavevectors": 2, "frequency_cm-1": 44, "speed_km_per_s": 4.8, "lifetime_ps": null, "percent_of_heat": null}, {"branch": 1, "at": "q = (1/3, 0, 0)", "equivalent_wavevectors": 2, "frequency_cm-1": 30, "speed_km_per_s": 3.0, "lifetime_ps": null, "percent_of_heat": null}, {"branch": 2, "at": "q = (1/3, 0, −1/5)", "equivalent_wavevectors": 2, "frequency_cm-1": 26, "speed_km_per_s": 3.1, "lifetime_ps": null, "percent_of_heat": null}, {"branch": 1, "at": "q = (1/3, 1/7, −1/5)", "equivalent_wavevectors": 4, "frequency_cm-1": 30, "speed_km_per_s": 3.0, "lifetime_ps": null, "percent_of_heat": null}, {"branch": 2, "at": "q = (0, 1/7, 0)", "equivalent_wavevectors": 2, "frequency_cm-1": 26, "speed_km_per_s": 3.4, "lifetime_ps": null, "percent_of_heat": null}, {"branch": 2, "at": "q = (0, 0, 1/5)", "equivalent_wavevectors": 2, "frequency_cm-1": 25, "speed_km_per_s": 3.3, "lifetime_ps": null, "percent_of_heat": null}, {"branch": 2, "at": "q = (1/3, 0, 0)", "equivalent_wavevectors": 2, "frequency_cm-1": 36, "speed_km_per_s": 3.2, "lifetime_ps": null, "percent_of_heat": null}, {"branch": 1, "at": "q = (0, 1/7, 1/5)", "equivalent_wavevectors": 4, "frequency_cm-1": 23, "speed_km_per_s": 2.1, "lifetime_ps": null, "percent_of_heat": null}], "heat_capacity_weighted_anharmonic_linewidth_percent_of_frequency": 4.5, "cubic_forces_at_classical_thermal_displacements_percent_of_harmonic": 13, "four_phonon_percent_of_heat_carrying_phonons_scattering": 27, "tunnelling_percent_of_conductivity": 38}, "structure": {"cell": {"a": 13.586, "b": 6.64, "c": 9.646, "beta": 127.06}, "sites": [["W", "4a", 0, 0.2383, 0], ["P", "4a", 0.1435, 0.1034, 0.8269], ["P", "4a", 0.2435, 0.4339, 0.7337], ["P", "4a", 0.3557, 0.0871, 0.6724], ["O", "4a", 0.0376, 0.1195, 0.8344], ["O", "4a", 0.1278, 0.0353, 0.1939], ["O", "4a", 0.1551, 0.4217, 0.0962], ["O", "4a", 0.1728, 0.3214, 0.795], ["O", "4a", 0.2678, 0.0561, 0.0116], ["O", "4a", 0.2663, 0.2692, 0.6355], ["O", "4a", 0.361, 0.4888, 0.3925], ["O", "4a", 0.3913, 0.0194, 0.3322], ["O", "4a", 0.457, 0.1587, 0.6669]], "relaxed_in": "r²SCAN+U (U = 3 eV on W)", "starting_structure": "a calculated one from the Alexandria database"}, "ground_state": {"method": "r²SCAN+U", "program": "dft", "energy_above_hull_meV_per_atom": 0, "magnetic_order": "ferromagnetic", "kind_of_order_is_decided_in_this_method": false}, "notes_on_the_results": {"notes": ["The isotopes' scattering is by Tamura's formula, with each atom's density of modes from our own sum over 12,820 wavevectors, in place of phono3py's widths.", "The four-phonon rates are our own sum of the golden rule. Beside the quartic constants, their amplitude has the cubic ones in second order, which cancel much of the quartic term where stiff bonds swing.", "Resonances, which the three-phonon rates already count, are subtracted from the four-phonon ones, and a rate that then falls below zero is set to zero.", "The direction of the lowest principal value lies along b.", "The conductivity along a may not be converged, since the mesh of phonons has no more wavevectors along a than the coarser one that checks it.", "In a piezoelectric crystal single modes' lifetimes are sensitive to the dynamical quadrupoles, which are left out. So the listed modes have no lifetimes or shares of the heat, and only the speed is given for the carriers.", "The conductivity would be 28% higher without four-phonon scattering, and unchanged in the relaxation-time approximation.", "Our own correction for the longest sound waves, which phono3py's mesh samples poorly, gives 12% of the conductivity.", "The grains' walls are taken to scatter every phonon. The conductivity in grains includes 0.42 W/(m K) of tunnelling, which was calculated again with the walls' scattering added to the modes' widths. The values by axis within one grain include tunnelling.", "Tunnelling isn't calculated again for the mean values without four-phonon scattering and with one isotope of each element, but is held at 0.42 W/(m K).", "By the fitted force constants, the lowest optical mode at Γ is 71 cm⁻¹, with 62% of its kinetic energy on O (17% on O5 and 13% on O7) and 33% on W; and the lowest mode of the waves that double the cell, at the zone-boundary point q = (1, 0, 0), is 32 cm⁻¹, with 77% of its kinetic energy on O (23% on O2 and 13% on O8) and 20% on P (12% on P1). Under 40 cm⁻¹ the fit can be off by tens of cm⁻¹, and can hide a weak instability. A mode can be low because its atoms are heavy, so these shares needn't show which atom is held most loosely.", "At 300 K its phonons are strongly damped. Heat then also shifts their frequencies, which is left out, and can change the value by a third or more.", "A separate calculation of its harmonic spectrum, by frozen waves, found no imaginary mode at its own wavevectors.", "The remaining notes are on the crystal's structure and ground state.", "The magnetic order is undecided, since the lowest states are too close to rank with confidence.", "The gap depends on the order: in r²SCAN+U and on the same k-points, another state, with opposed spins and no net moment, has a gap that is 0.17 eV wider."]}, "run_times": {"this_property": ["Drawing of randomly displaced supercells: 5 s on 4 vCPUs (AMD EPYC).", "r²SCAN+U single point, 146 runs (spin-polarised): from 8 s (78 atoms, 2 k-points) to 97 s (130 atoms, 2×2×2 k-mesh) on 16 vCPUs, summing to 48 min.", "PBEsol+U single point (26 atoms, 36 k-points, spin-polarised): 23 s on 4 vCPUs (AMD EPYC).", "PBEsol+U single point (26 atoms, 120 k-points, spin-polarised): 20 s on 16 vCPUs (AMD EPYC).", "PBEsol+U relaxation (26 atoms, 36 k-points, spin-polarised, 7 steps): 21 s on 16 vCPUs (AMD EPYC).", "PBEsol+U single point with band energies, 2 runs (26 atoms, 120 k-points, spin-polarised): 18 s (bands at 10 k-points) and 60 s (bands at 84 k-points) on 16 vCPUs (AMD EPYC).", "PBEsol+U DFPT permittivity and Born charges with their ground state (26 atoms, 30 k-points, further k-points of its own for the field's response, spin-polarised): 48 s on 16 vCPUs (AMD EPYC).", "phono3py and our own script, phonon Boltzmann transport with three-phonon scattering and randomly sampled four-phonon processes, after a fit of force constants to given forces (26 atoms, 210 three-phonon q-points): 42 min on 16 vCPUs (AMD EPYC).", "Together these used 25 vCPU-hours."]}}